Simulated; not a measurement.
{"formula": "Li4PbCrO6", "space_group": "C2", "property": "electric field gradients and quadrupole couplings", "method": {"name": "r²SCAN", "program": "dft", "known_error": "In our tests on 74 crystals, none a known magnet or with a U, 83 quadrupole couplings lay typically 10% from the measured ones, but small ones can be far off, and in four salts with nearly degenerate d orbitals Fe's Mössbauer splittings were mostly 1.6 to 3 times too large."}, "notes": ["The gradients are for atoms at rest. Vzz is the tensor's principal value of largest size. A coupling is the size of eQVzz/h, for the isotope's tabulated quadrupole moment Q (Stone, IAEA, INDC(NDS)-0833, 2021). A site's number counts its element's sites in the structure's order.", "Spin–orbit coupling is left out, which can move the gradients at and beside Pb. In our tests it moved some heavy elements' by next to nothing, and Bi's in Bi₂Se₃ by over half.", "We haven't compared a gradient at Pb with measurement, so the known error doesn't cover it.", "The gradients are those of the magnetic state, whose order, uneven filling of the orbitals or slight distortion can give a site a gradient or an asymmetry that the structure's symmetry forbids. Where it makes a site's atoms differ, the largest is given. An NQR line leaves out the hyperfine field of that order, which would split it.", "The remaining notes are on the crystal's structure and ground state.", "r²SCAN can choose the wrong magnetic order, or give one to a crystal that really has none."], "caution": "Some of these results are doubtful; see the notes after them.", "structure": {"cell": {"a": 5.261, "b": 9.222, "c": 5.128, "beta": 108.56}, "sites": [["Li", "2a", 0, 0, 0], ["Li", "2a", 0, 0.2837, 0], ["Li", "2a", 0, 0.6782, 0], ["Li", "2b", 0, 0.8088, 0.5], ["Pb", "2b", 0, 0.4845, 0.5], ["Cr", "2b", 0, 0.1469, 0.5], ["O", "4c", 0.2362, 0.1517, 0.269], ["O", "4c", 0.2182, 0.0146, 0.7341], ["O", "4c", 0.2194, 0.3058, 0.7322]], "relaxed_in": "r²SCAN", "starting_structure": "a calculated one from the Open Quantum Materials Database"}, "values": {"sites": {"Li1": {"Vzz_1e21_V_per_m2": -0.107, "asymmetry": 0.4, "Vzz_axis": "towards a neighbouring O", "isotope": "7Li", "quadrupole_coupling_size_MHz": 0.103, "highest_NQR_line_MHz": 0.053}, "Li2": {"Vzz_1e21_V_per_m2": -0.146, "asymmetry": 0.8, "Vzz_axis": "towards a neighbouring O", "isotope": "7Li", "quadrupole_coupling_size_MHz": 0.141, "highest_NQR_line_MHz": 0.078}, "Li3": {"Vzz_1e21_V_per_m2": -0.097, "asymmetry": 0.77, "Vzz_axis": "at 37° to its shortest bond (to O)", "isotope": "7Li", "quadrupole_coupling_size_MHz": 0.094, "highest_NQR_line_MHz": 0.051}, "Li4": {"Vzz_1e21_V_per_m2": -0.05, "asymmetry": 0.8, "Vzz_axis": "towards a neighbouring O", "isotope": "7Li", "quadrupole_coupling_size_MHz": 0.048, "highest_NQR_line_MHz": 0.027}, "Pb": {"Vzz_1e21_V_per_m2": 16.1, "asymmetry": 0.58}, "Cr": {"Vzz_1e21_V_per_m2": -8.83, "asymmetry": 0.17, "isotope": "53Cr", "quadrupole_coupling_size_MHz": 32.0, "highest_NQR_line_MHz": 16.1}, "O1": {"Vzz_1e21_V_per_m2": -6.29, "asymmetry": 0.73, "isotope": "17O", "quadrupole_coupling_size_MHz": 3.89, "highest_NQR_line_MHz": 1.08}, "O2": {"Vzz_1e21_V_per_m2": 2.95, "asymmetry": 0.43, "isotope": "17O", "quadrupole_coupling_size_MHz": 1.83, "highest_NQR_line_MHz": 0.531}, "O3": {"Vzz_1e21_V_per_m2": -6.23, "asymmetry": 0.86, "isotope": "17O", "quadrupole_coupling_size_MHz": 3.86, "highest_NQR_line_MHz": 1.04}}}, "ground_state": {"method": "r²SCAN", "program": "dft", "energy_above_hull_meV_per_atom": 88, "magnetic_order": "antiferromagnetic"}, "notes_on_the_results": {"notes": ["Where the asymmetry is near 1, Vzz's sign and axis say little.", "The remaining notes are on the crystal's structure and ground state.", "Without a U, the gap in r²SCAN of a compound with moments on an open d shell can be several times too narrow."]}, "run_times": {"this_property": ["r²SCAN single point with electric field gradients (24 atoms, 168 k-points, spin-polarised): 24 s on 16 vCPUs (AMD EPYC)."]}}